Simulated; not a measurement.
{"formula": "Ba(AsF6)(BF4)", "space_group": "Pnma", "property": "electric field gradients and quadrupole couplings", "method": {"name": "r²SCAN", "program": "dft", "known_error": "In our tests on 74 crystals, 83 quadrupole couplings of various elements lay typically 10% from the measured ones, and within 25% four times in five, though small ones can be far off."}, "notes": ["The gradients are for atoms at rest. Vzz is the tensor's principal value of largest size. A coupling is the size of eQVzz/h, for the isotope's tabulated quadrupole moment Q (Stone, IAEA, INDC(NDS)-0833, 2021). A site's number counts its element's sites in the structure's order.", "The remaining notes are on the crystal's structure and ground state.", "The gap of a halide in r²SCAN is typically 25 to 35% too narrow, by our tests."], "caution": "Some of these results are doubtful; see the notes after them.", "structure": {"cell": {"a": 10.519, "b": 6.346, "c": 11.949}, "sites": [["Ba", "4c", 0.2372, 0.25, 0.1105], ["B", "4c", 0.3602, 0.25, 0.4281], ["As", "4c", 0.4818, 0.25, 0.8009], ["F", "4c", 0.0773, 0.25, 0.815], ["F", "4c", 0.3245, 0.25, 0.3153], ["F", "4c", 0.3864, 0.25, 0.9202], ["F", "4c", 0.4927, 0.25, 0.4353], ["F", "8d", 0.0757, 0.0552, 0.6368], ["F", "8d", 0.115, 0.5555, 0.2427], ["F", "8d", 0.1888, 0.571, 0.9807]], "relaxed_in": "r²SCAN", "starting_structure": "a calculated one from the Materials Project"}, "values": {"sites": {"Ba": {"Vzz_1e21_V_per_m2": 5.87, "asymmetry": 0.8, "isotope": "137Ba", "quadrupole_coupling_size_MHz": 33.5, "highest_NQR_line_MHz": 18.5}, "B": {"Vzz_1e21_V_per_m2": -0.037, "asymmetry": 0.89, "isotope": "11B", "quadrupole_coupling_size_MHz": 0.036, "highest_NQR_line_MHz": 0.02}, "As": {"Vzz_1e21_V_per_m2": -2.97, "asymmetry": 0.03, "Vzz_axis": "towards a neighbouring F", "isotope": "75As", "quadrupole_coupling_size_MHz": 22.3, "highest_NQR_line_MHz": 11.2}, "F1": {"Vzz_1e21_V_per_m2": 21.2, "asymmetry": 0.0}, "F2": {"Vzz_1e21_V_per_m2": 15.4, "asymmetry": 0.02}, "F3": {"Vzz_1e21_V_per_m2": 20.6, "asymmetry": 0.01}, "F4": {"Vzz_1e21_V_per_m2": 15.4, "asymmetry": 0.01}, "F5": {"Vzz_1e21_V_per_m2": 19.9, "asymmetry": 0.02}, "F6": {"Vzz_1e21_V_per_m2": 20.1, "asymmetry": 0.03}, "F7": {"Vzz_1e21_V_per_m2": 15.4, "asymmetry": 0.03}}}, "ground_state": {"method": "r²SCAN", "program": "dft", "energy_above_hull_meV_per_atom": 0, "magnetic_order": "none"}, "notes_on_the_results": {"notes": ["Among the atoms of As, Vzz lies along 2 different directions.", "By Löwdin's projections, As's p orbital along the axis of Vzz holds 0.56 electrons, and the two across it 0.56 each on average. These counts move charge from anions to cations, so they compare only between sites with like neighbours, and to about 0.03 electron. In our tests an imbalance of under 0.2 electron followed the gradient poorly.", "Where the asymmetry is near 1, Vzz's sign and axis say little."]}, "run_times": {"this_property": ["r²SCAN single point with electric field gradients (52 atoms, 54 k-points): 26 s on 16 vCPUs (AMD EPYC).", "r²SCAN single point (52 atoms, 54 k-points): 34 s on 16 vCPUs (AMD EPYC).", "Together these used 16 vCPU-minutes."]}}